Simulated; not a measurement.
{"formula": "InGeIrO6", "space_group": "P-31c", "property": "phonon spectrum", "method": {"name": "harmonic phonons by finite displacements in r²SCAN", "program": "The DFT code for the forces and phonopy 4.13 for the interpolation, with our own scripts for the force constants and sums", "known_error": "In our tests of r²SCAN on magnetic insulators, mostly with a U, the highest optical frequency at Γ, without any longitudinal shift, was typically 1% from the measured one and at worst 35% (17 crystals), and the entropy, which lacks the spins' part, up to 22% too low (4)."}, "notes": ["The force constants are from frozen waves at 4 distinct wavevectors, on a superlattice that is at least 10 Å across.", "The sums over the modes are given whether or not the crystal survives to each temperature, and leave out anharmonicity, thermal expansion and the spins' part.", "An instability between the calculated wavevectors could be missed, as could a weak one to a uniform strain.", "The Debye temperature is that of a Debye spectrum with the same mean frequency, and can lie far from the usual one, which rests on the sound waves.", "The dispersion's lines are in the reciprocal axes of the conventional cell, and run from Γ up to the wave that doubles the primitive cell. A point with * is interpolated, which is least sure for the lowest branches, and can make a real mode imaginary. Without the LO–TO splitting, its longitudinal modes may be too low at ζ = 0, and any interpolated point is less sure.", "The values leave out spin–orbit coupling.", "The remaining notes are on the crystal's structure and ground state.", "With spin–orbit coupling a gap in r²SCAN is usually too narrow, so it needn't be nearer the real one than the gap without.", "The magnetic orders were compared without spin–orbit coupling, which is strong on Ir, and can change which is lowest.", "r²SCAN can choose the wrong magnetic order, or give one to a crystal that really has none."], "caution": "Some of these results are doubtful; see the notes after them.", "structure": {"cell": {"a": 5.054, "c": 9.058}, "sites": [["In", "2b", 0, 0, 0], ["Ge", "2c", "1/3", "2/3", 0.25], ["Ir", "2d", "2/3", "1/3", 0.25], ["O", "12i", 0.0095, 0.3615, 0.1367]], "relaxed_in": "r²SCAN", "starting_structure": "a calculated one from the Alexandria database"}, "values": {"has_imaginary_modes": false, "highest_frequency_cm-1": 721, "optical_frequencies_at_gamma_cm-1": [96, 96, 127, 142, 142, 149, 170, 176, 177, 180, 180, 243, 243, 270, 270, 305, 311, 311, 321, 321, 322, 325, 325, 340, 340, 370, 402, 457, 457, 479, 479, 510, 510, 518, 518, 536, 537, 568, 568, 588, 588, 615, 633, 641, 648, 648, 666, 673, 673, 711, 721], "frequencies_at_zone_boundary_cm-1": {"A": [58, 58, 58, 58, 87, 87, 158, 158, 166, 166, 166, 166, 183, 183, 256, 256, 256, 256, 310, 310, 315, 315, 315, 315, 334, 334, 334, 334, 389, 389, 465, 465, 465, 465, 520, 520, 520, 520, 539, 539, 572, 572, 572, 572, 637, 637, 641, 641, 663, 663, 663, 663, 717, 717], "M": [85, 97, 101, 116, 117, 129, 136, 142, 148, 148, 149, 184, 194, 204, 219, 230, 248, 251, 260, 286, 290, 292, 301, 318, 321, 338, 345, 358, 398, 404, 469, 485, 489, 490, 519, 522, 535, 544, 545, 553, 569, 583, 584, 600, 612, 625, 627, 634, 650, 665, 673, 678, 703, 711], "L": [97, 97, 100, 100, 123, 123, 140, 140, 146, 146, 172, 172, 195, 195, 223, 223, 249, 249, 273, 273, 294, 294, 313, 313, 329, 329, 349, 349, 401, 401, 477, 477, 489, 489, 529, 529, 539, 539, 547, 547, 566, 566, 588, 588, 622, 622, 647, 647, 656, 656, 665, 665, 710, 710]}, "dispersion_cm-1": {"(ζ, 0, 0)": {"ζ = 0": [0, 0, 0, 96, 96, 127, 142, 142, 149, 170, 176, 177, 180, 180, 243, 243, 270, 270, 305, 311, 311, 321, 321, 322, 325, 325, 340, 340, 370, 402, 457, 457, 479, 479, 510, 510, 518, 518, 536, 537, 568, 568, 588, 588, 615, 633, 641, 648, 648, 666, 673, 673, 711, 721], "ζ = 1/4*": [59, 67, 96, 109, 110, 124, 142, 145, 145, 158, 163, 171, 182, 187, 242, 244, 254, 261, 269, 288, 302, 309, 315, 324, 327, 339, 342, 347, 390, 401, 468, 474, 477, 484, 513, 527, 528, 531, 541, 544, 555, 569, 587, 600, 603, 632, 643, 650, 653, 662, 664, 669, 710, 717], "ζ = 1/2": [85, 97, 101, 116, 117, 129, 136, 142, 148, 148, 149, 184, 194, 204, 219, 230, 248, 251, 260, 286, 290, 292, 301, 318, 321, 338, 345, 358, 398, 404, 469, 485, 489, 490, 519, 522, 535, 544, 545, 553, 569, 583, 584, 600, 612, 625, 627, 634, 650, 665, 673, 678, 703, 711]}, "(ζ, ζ, 0)": {"ζ = 0": [0, 0, 0, 96, 96, 127, 142, 142, 149, 170, 176, 177, 180, 180, 243, 243, 270, 270, 305, 311, 311, 321, 321, 322, 325, 325, 340, 340, 370, 402, 457, 457, 479, 479, 510, 510, 518, 518, 536, 537, 568, 568, 588, 588, 615, 633, 641, 648, 648, 666, 673, 673, 711, 721], "ζ = 1/3*": [101, 101, 108, 108, 123, 123, 129, 129, 146, 148, 164, 164, 206, 206, 234, 242, 242, 247, 254, 254, 300, 300, 306, 312, 324, 324, 354, 354, 394, 399, 483, 490, 493, 493, 526, 526, 538, 540, 540, 543, 568, 568, 588, 588, 612, 631, 631, 654, 658, 658, 670, 670, 703, 716], "ζ = 1/2": [85, 97, 101, 116, 117, 129, 136, 142, 148, 148, 149, 184, 194, 204, 219, 230, 248, 251, 260, 286, 290, 292, 301, 318, 321, 338, 345, 358, 398, 404, 469, 485, 489, 490, 519, 522, 535, 544, 545, 553, 569, 583, 584, 600, 612, 625, 627, 634, 650, 665, 673, 678, 703, 711]}, "(0, 0, ζ)": {"ζ = 0": [0, 0, 0, 96, 96, 127, 142, 142, 149, 170, 176, 177, 180, 180, 243, 243, 270, 270, 305, 311, 311, 321, 321, 322, 325, 325, 340, 340, 370, 402, 457, 457, 479, 479, 510, 510, 518, 518, 536, 537, 568, 568, 588, 588, 615, 633, 641, 648, 648, 666, 673, 673, 711, 721], "ζ = 1/4*": [30, 30, 47, 83, 83, 117, 151, 151, 153, 163, 176, 176, 179, 182, 247, 247, 266, 266, 306, 312, 312, 317, 319, 319, 328, 328, 339, 339, 377, 398, 459, 459, 475, 475, 513, 513, 521, 521, 537, 538, 568, 568, 582, 582, 622, 634, 640, 653, 653, 659, 670, 670, 713, 720], "ζ = 1/2": [58, 58, 58, 58, 87, 87, 158, 158, 166, 166, 166, 166, 183, 183, 256, 256, 256, 256, 310, 310, 315, 315, 315, 315, 334, 334, 334, 334, 389, 389, 465, 465, 465, 465, 520, 520, 520, 520, 539, 539, 572, 572, 572, 572, 637, 637, 641, 641, 663, 663, 663, 663, 717, 717]}}, "density_of_states": {"bin_width_cm-1": 40, "percent_of_modes": [0, 1, 7, 10, 6, 4, 7, 8, 8, 2, 1, 4, 5, 11, 6, 6, 10, 4, 0]}, "mean_frequency_cm-1": 386, "mean_frequency_by_element_cm-1": {"In": 155, "Ge": 255, "Ir": 205, "O": 477}, "debye_temperature_of_the_mean_frequency_K": 740, "widest_gap_cm-1": 47, "branch_groups": [{"branches": 14, "range_cm-1": [0, 211], "kinetic_energy_percent": {"In": 40, "Ir": 30, "Ge": 17, "O": 13}}, {"branches": 14, "range_cm-1": [217, 358], "kinetic_energy_percent": {"O": 67, "Ge": 21}}, {"branches": 2, "range_cm-1": [370, 410], "kinetic_energy_percent": {"O": 98}}, {"branches": 4, "range_cm-1": [457, 499], "kinetic_energy_percent": {"O": 98}}, {"branches": 18, "range_cm-1": [508, 678], "kinetic_energy_percent": {"O": 94}}, {"branches": 2, "range_cm-1": [686, 721], "kinetic_energy_percent": {"O": 96}}], "zero_point_energy_meV_per_atom": 71.8, "vibrational_free_energy_meV_per_atom": {"50 K": 72, "100 K": 70, "200 K": 63, "298 K": 48, "600 K": -32, "1000 K": -193}, "vibrational_entropy_J_per_K_mol_atoms": {"50 K": 1.0, "100 K": 4.0, "200 K": 11.1, "298 K": 17.6, "600 K": 32.3, "1000 K": 44.3}, "isochoric_heat_capacity_J_per_K_mol_atoms": {"50 K": 2.4, "100 K": 6.8, "200 K": 14.0, "298 K": 18.3, "600 K": 22.9, "1000 K": 24.2}, "isochoric_specific_heat_at_298_K_J_per_g_K": 0.347, "mean_on_site_force_constant_N_per_m": {"In": 187, "Ge": 350, "Ir": 722, "O": 239}, "rms_displacement_along_one_axis_at_298_K_Å": {"In": 0.062, "Ge": 0.061, "Ir": 0.052, "O": 0.072}, "rms_displacement_along_one_axis_at_0_K_Å": {"In": 0.033, "Ge": 0.035, "Ir": 0.025, "O": 0.052}, "rms_displacement_by_axis_at_298_K_Å": {"In": {"c": 0.061, "perpendicular to c": 0.063}, "Ge": {"c": 0.071, "perpendicular to c": 0.056}, "Ir": {"c": 0.057, "perpendicular to c": 0.049}, "O": {"c": 0.075, "perpendicular to c": 0.07}}}, "ground_state": {"method": "r²SCAN", "program": "dft", "energy_above_hull_meV_per_atom": 37, "magnetic_order": "antiferromagnetic"}, "notes_on_the_results": {"notes": ["With so small a gap the electrons are smeared by 0.15 eV, as a metal's are, which can put some of them across it.", "The band gap in r²SCAN is too small for Born charges, so the LO–TO splitting is left out near Γ, and the top of each band of modes may be too low. So may the highest frequency, and any gap between the bands may be too wide or not be real.", "The zone's boundary is listed only where a wave doubles the cell. The softest mode there has 43% of its kinetic energy on Ir, 21% on In, 20% on O and 16% on Ge, and moves the atoms mostly perpendicular to c.", "The forces are those of its calculated antiferromagnetic order at 0 K.", "The remaining notes are on the crystal's structure and ground state.", "Without a U, the gap in r²SCAN of a compound with moments on an open d shell can be several times too narrow.", "By the formula's charges, its Ir has four 5d electrons, and in an octahedron spin–orbit coupling usually leaves such an ion with no moment (J = 0). So the real crystal may well have no moments on Ir, and no order of them. In our tests K₂OsBr₆ and Ba₂YIrO₆ kept their moments even with the coupling, though both are really non-magnetic (Warzanowski et al., doi:10.1103/PhysRevB.108.125120, 2023; and Hammerath et al., arXiv:1707.06027, 2017)."]}, "run_times": {"this_property": ["r²SCAN single point, 48 runs (spin-polarised): from 15 s (18 atoms, 256 k-points) to 2.1 min (36 atoms, 128 k-points) on 16 vCPUs (AMD EPYC), summing to 66 min.", "phonopy, phonon spectrum and thermal properties from given force constants (18 atoms): 2 s on 4 vCPUs (Intel Xeon).", "phonopy, phonon density of states from given force constants (18 atoms): 2 s on 4 vCPUs (Intel Xeon).", "phonopy, phonon dispersion from given force constants (18 atoms): 2 s on 4 vCPUs (Intel Xeon).", "Together these used 18 vCPU-hours."]}}